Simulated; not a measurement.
{"formula": "RuAs2", "space_group": "Pnnm", "property": "an insulator's quasiparticle gap, as photoemission measures it", "method": {"name": "G₀W₀, starting from the crystal as relaxed in r²SCAN", "program": "dft", "settings": {"start": "r²SCAN"}, "as_run": ["G₀W₀ from r²SCAN, by the DFT code, on the structure that r²SCAN relaxed in the DFT code, with the screening's full dependence on frequency and without spin–orbit coupling or phonons."], "by_quantity": ["band gap, least direct gap: G₀W₀ from r²SCAN"], "in_general": "One step of many-body perturbation theory corrects a starting functional's band edges for screened exchange and correlation. Excitons, phonons and spin–orbit coupling, which usually lower absorption edges, are left out. Started from r²SCAN it averaged 0.1 eV above 24 simple solids' measured gaps, and started from HSE06 0.3, scattering by 0.2. From r²SCAN, shallow filled d levels left gaps too narrow, by 1.4 eV in CuCl and 0.5 in ZnO, probably partly because our basis is incomplete. The DFT code calculates the quasiparticle levels. Our own scripts extrapolate them in plane waves and k-points, interpolate the corrections onto the crystal's denser bands, and for heavy atoms may estimate spin–orbit coupling from its effect in r²SCAN."}, "notes": ["G₀W₀ from r²SCAN, by the DFT code, on the structure that r²SCAN relaxed in the DFT code, with the screening's full dependence on frequency and without spin–orbit coupling or phonons."], "caution": "Some of these results are doubtful; see the notes after them.", "structure": {"cell": {"a": 5.435, "b": 6.202, "c": 3.001}, "sites": [["Ru", "2a", 0, 0, 0], ["As", "4g", 0.1708, 0.3668, 0]], "relaxed_in": "r²SCAN", "starting_structure": "a measured one from the Crystallography Open Database"}, "values": {"band_gap_by_G₀W₀_from_r²SCAN_in_eV": 0.85, "least_direct_gap_by_G₀W₀_from_r²SCAN_in_eV": 1.11, "excess_of_the_least_direct_gap_over_the_band_gap_by_G₀W₀_from_r²SCAN_in_eV": 0.27}, "notes_on_the_results": {"notes": ["Band gap by G₀W₀: 0.85 eV, indirect, from a point near k = (0, 0.5, 0.18) to a point near k = (0, 0, 0.23). The least direct gap is 1.11 eV, at a point near k = (0, 0.25, 0.25). In r²SCAN the valence-band top is at a point near k = (0.5, 0.5, 0.16), where G₀W₀'s band is too near its own top to tell which is higher. Here k is in the reciprocal axes of the conventional cell.", "In r²SCAN, G₀W₀'s two edge states lie 0.66 eV apart. With bare exact exchange in place of r²SCAN's exchange and correlation they would lie 5.6 eV apart, so screening takes back 4.7 eV. The quasiparticles' weights Z are 0.75 at the top and 0.75 at the bottom.", "Convergence: 128 k-points, with the screening and the empty bands cut off at 100 eV, give an unconverged 0.89 eV. Extrapolating the mesh, from 64 and 128 points, changes that by 0.00 eV. Extrapolating the basis, by runs with harder PAW files and cutoffs of up to 400 eV on a coarser mesh, and by a remainder that is fitted to higher cutoffs in small cells, changes it by −0.04 eV. An edge lies between the mesh's points, where the correction is interpolated. The numerical error is about ±0.09 eV, mostly from interpolating between the mesh's k-points.", "Spin–orbit coupling changes r²SCAN's gap by under 0.02 eV."], "on_the_method": {"caveats": ["An edge lies between the mesh's points, where the correction is interpolated. The numerical error is about ±0.09 eV, mostly from interpolating between the mesh's k-points."], "uncertainty_of_the_calculation": {"band gap": "0.09 eV"}}}, "run_times": {"this_calculation": ["G₀W₀@r²SCAN quasiparticle energies with their ground state, 5 runs (6 atoms): from 4 s (4 k-points, 276 bands, 100 eV screening cutoff) to 36 s (4 k-points, 1,884 bands, 400 eV screening cutoff) on 4 vCPUs (AMD EPYC), summing to 75 s.", "G₀W₀@r²SCAN quasiparticle energies with their ground state (6 atoms, 128 k-points, 276 bands, 100 eV screening cutoff): 12 s on 16 vCPUs (AMD EPYC).", "r²SCAN single point with band energies, 2 runs (6 atoms, 224 k-points): 4 s (bands at 5 k-points) and 5 s (bands at 34 k-points) on 4 vCPUs (AMD EPYC).", "r²SCAN+SOC single point with band energies (6 atoms, 160 k-points, with a search for the band edges over many further k-points): 9 s on 16 vCPUs (AMD EPYC).", "Together these used 11 vCPU-minutes."]}}